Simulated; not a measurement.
{"formula": "Tl3ZrF7", "space_group": "R3m", "property": "orbital make-up of the electronic states", "method": {"name": "r²SCAN, with Löwdin's projections of the states", "program": "our DFT code", "known_error": "In our tests on 61 crystals, our DFT code and VASP agreed within 0.05 eV on a centre and 1 point on a share nine times in ten, but another choice of orbitals often changes a share by 10 to 60% of itself, and typically moves a centre by 0.1 eV, or by 0.3 for an early metal's d and 0.7 for a metal's p."}, "notes": ["Our DFT code projects the states on free atoms' orbitals, made orthogonal by Löwdin's method, and our own script averages over energy, so counts and shares are approximate.", "A shell's centre is the mean energy of the middle 80% of its filled states, over all its element's atoms, and its marks are the means around their 10% and 90% points. Its count includes its share of the bonds, so a formally empty shell has one too.", "What a shell has below the lowest energy that is counted, as in the 2s bands of N, O and F, is left out, so its count can be short.", "Energies are from the valence-band top, and states are counted down to −12 eV, or −17 for Tl 6s. A shell may have gaps between its marks, so its centre is a mean and needn't be a level. Weight in a distant band can pull a mark far out, and the centre too.", "The shares of the highest filled and the lowest empty state are means over any states that are degenerate with them. Those within 0.3 eV can differ, since a flatter band nearby can outweigh that state.", "The rest of the states lies in shells that aren't named, such as most elements' outer s, or in no orbital, as between the atoms. Most metals' empty p shells aren't projected on, so their neighbours' counts and shares take in part of that weight.", "These states are calculated without spin–orbit coupling, which would split Tl 6p.", "The remaining notes are on the crystal's structure and ground state.", "The gap of a halide in r²SCAN is typically 25 to 35% too narrow, by our tests.", "With spin–orbit coupling a gap in r²SCAN is usually too narrow, so it needn't be nearer the real one than the gap without."], "structure": {"cell": {"a": 8.098, "c": 10.98}, "sites": [["Tl", "9b", 0.1566, 0.8434, 0], ["Zr", "3a", 0, 0, 0.6276], ["F", "3a", 0, 0, 0.4326], ["F", "9b", 0.1135, 0.8865, 0.7455], ["F", "9b", 0.1901, 0.8099, 0.2421]], "relaxed_in": "r²SCAN", "starting_structure": "a calculated one from the Alexandria database"}, "values": {"filled_shells": {"Tl 6s": {"electrons_per_atom": 1.8, "centre_eV": -1.82, "lower_mark_eV": -4.5, "upper_mark_eV": -0.1}, "Tl 6p": {"electrons_per_atom": 0.4, "centre_eV": -2.9, "lower_mark_eV": -4.3, "upper_mark_eV": -0.9}, "Zr 4d": {"electrons_per_atom": 1.5, "centre_eV": -3.9, "lower_mark_eV": -4.5, "upper_mark_eV": -2.6}, "F 2p": {"electrons_per_atom": 5.6, "centre_eV": -2.73, "lower_mark_eV": -4.2, "upper_mark_eV": -1.4}}, "shares_within_0.3_eV_of_the_valence_band_top_percent": {"Tl 6s": 60, "F 2p": 36, "Tl 6p": 1, "Zr 4d": 1, "the rest": 1}, "shares_within_0.3_eV_of_the_conduction_band_bottom_percent": {"Tl 6p": 78, "F 2p": 7, "Tl 6s": 5, "Zr 4d": 4, "the rest": 6}, "shares_of_the_highest_filled_state_percent": {"Tl 6s": 66, "F 2p": 33, "the rest": 1}, "shares_of_the_lowest_empty_state_percent": {"Tl 6p": 78, "F 2p": 8, "Zr 4d": 5, "Tl 6s": 3, "the rest": 6}}, "ground_state": {"method": "r²SCAN", "program": "our DFT code", "energy_above_hull_meV_per_atom": 5, "magnetic_order": "none"}, "run_times": {"this_property": ["Our DFT code, r²SCAN single point with density of states (11 atoms, 5×5×5 k-mesh, 10×10×10 k-mesh for the density of states): 20 s on 16 vCPUs (Intel Xeon)."]}}